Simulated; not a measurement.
{"formula": "CdInPS", "space_group": "R3m", "property": "phonon spectrum", "method": {"name": "harmonic phonons by finite displacements in r²SCAN+rVV10", "program": "The DFT code for the forces and phonopy 4.13 for the dynamical matrices, with our own scripts for the force constants, their interpolation and the sums", "known_error": "In our tests of r²SCAN on insulators without moments, the highest optical frequency at Γ, without any longitudinal shift, was typically 1.3% from the measured one (91 crystals) and the entropy at 298 K 1.2% (62), with nine in ten within about 6 and 4%, but one soft polar mode was 30% too low. Those tests had phonopy's usual interpolation, and not this one, which hasn't been tested against measurement. It's least sure for the softest sound waves, which it can make too stiff or too soft, and so for the displacements, above all in layers, chains or molecules."}, "notes": ["The force constants are from frozen waves at 8 distinct wavevectors, on a superlattice that is at least 16 Å across.", "The LO–TO splitting is from Born charges and ε∞ found by perturbation theory with r²SCAN.", "The optical frequencies at Γ are without the shift of the longitudinal modes.", "The sums over the modes are given whether or not the crystal survives to each temperature, and leave out anharmonicity and thermal expansion.", "An instability between the calculated wavevectors could be missed, as could a weak one to a uniform strain.", "The Debye temperature is that of a Debye spectrum with the same mean frequency, and can lie far from the usual one, which rests on the sound waves.", "Wavevectors q are in the reciprocal axes of the conventional cell.", "The remaining notes are on the crystal's structure and ground state.", "The gap in r²SCAN+rVV10 is typically 20 to 30% too narrow, by our tests."], "structure": {"cell": {"a": 4.148, "c": 20.371}, "sites": [["Cd", "3a", 0, 0, 0], ["In", "3a", 0, 0, 0.4966], ["P", "3a", 0, 0, 0.1242], ["S", "3a", 0, 0, 0.6208]], "relaxed_in": "r²SCAN+rVV10", "starting_structure": "a calculated one, made by putting other elements into a structure from the Materials Project or the Crystallography Open Database and relaxing it with the learned potential PET-OMat"}, "values": {"has_imaginary_modes": false, "highest_frequency_cm-1": 358, "optical_frequencies_at_gamma_cm-1": [46, 46, 149, 224, 224, 267, 319, 319, 320], "highest_longitudinal_frequency_at_gamma_cm-1": 348, "frequencies_at_zone_boundary_cm-1": {"q = (0, 0, 3/2)": [38, 38, 39, 39, 105, 111, 226, 226, 317, 319, 319, 325], "q = (0, 1/2, 1)": [45, 47, 59, 60, 142, 173, 243, 268, 282, 307, 329, 341], "q = (1/2, 0, 1/2)": [53, 62, 75, 80, 129, 159, 245, 275, 290, 308, 329, 345]}, "dispersion_cm-1": {"(ζ, 0, 0)": {"ζ = 0": [0, 0, 0, 46, 46, 149, 224, 247, 267, 319, 320, 348], "ζ = 3/8*": [48, 59, 62, 79, 125, 157, 242, 271, 283, 310, 328, 347], "ζ = 3/4": [49, 52, 58, 78, 111, 134, 236, 258, 292, 312, 324, 347], "ζ = 9/8*": [30, 48, 50, 62, 84, 128, 229, 238, 300, 317, 321, 338], "ζ = 3/2": [45, 47, 59, 60, 142, 173, 243, 268, 282, 307, 329, 341]}, "(ζ, ζ, 0)": {"ζ = 0": [0, 0, 0, 46, 46, 149, 224, 247, 267, 319, 320, 348], "ζ = 1/6*": [38, 60, 70, 79, 106, 146, 240, 265, 277, 312, 327, 348], "ζ = 1/4": [51, 69, 78, 89, 126, 153, 253, 269, 284, 308, 325, 354], "ζ = 1/3*": [57, 65, 75, 91, 134, 157, 262, 266, 286, 306, 321, 358], "ζ = 1/2": [45, 47, 59, 60, 142, 173, 243, 268, 282, 307, 329, 341]}, "(0, 0, ζ)": {"ζ = 0": [0, 0, 0, 46, 46, 150, 224, 224, 319, 319, 320, 324], "ζ = 3/8*": [11, 11, 32, 46, 46, 147, 225, 225, 319, 319, 319, 324], "ζ = 3/4*": [22, 22, 45, 45, 61, 138, 225, 225, 319, 319, 319, 324], "ζ = 9/8*": [31, 31, 43, 43, 86, 125, 226, 226, 318, 319, 319, 325], "ζ = 3/2": [38, 38, 39, 39, 105, 111, 226, 226, 317, 319, 319, 325]}}, "density_of_states": {"bin_width_cm-1": 20, "percent_of_modes": [0, 2, 14, 15, 3, 2, 6, 6, 1, 0, 0, 3, 7, 7, 7, 9, 8, 8]}, "mean_frequency_cm-1": 191, "mean_frequency_by_element_cm-1": {"Cd": 97, "In": 123, "P": 295, "S": 246}, "debye_temperature_of_the_mean_frequency_K": 366, "widest_gap_cm-1": 51, "branch_groups": [{"branches": 6, "range_cm-1": [0, 173], "kinetic_energy_percent": {"Cd": 45, "In": 44}}, {"branches": 6, "range_cm-1": [224, 358], "kinetic_energy_percent": {"S": 45, "P": 44}}], "zero_point_energy_meV_per_atom": 35.4, "vibrational_free_energy_meV_per_atom": {"50 K": 34, "100 K": 30, "200 K": 9, "298 K": -21, "600 K": -156, "1000 K": -395}, "vibrational_entropy_J_per_K_mol_atoms": {"50 K": 5.5, "100 K": 13.1, "200 K": 25.3, "298 K": 34.1, "600 K": 50.7, "1000 K": 63.2}, "isochoric_heat_capacity_J_per_K_mol_atoms": {"50 K": 8.1, "100 K": 14.2, "200 K": 20.7, "298 K": 22.8, "600 K": 24.4, "1000 K": 24.7}, "isochoric_specific_heat_at_298_K_J_per_g_K": 0.314, "mean_on_site_force_constant_N_per_m": {"Cd": 91, "In": 151, "P": 172, "S": 123}, "rms_displacement_along_one_axis_at_298_K_Å": {"Cd": 0.127, "In": 0.108, "P": 0.103, "S": 0.111}, "rms_displacement_along_one_axis_at_0_K_Å": {"Cd": 0.046, "In": 0.041, "P": 0.05, "S": 0.053}, "rms_displacement_by_axis_at_298_K_Å": {"Cd": {"c": 0.119, "perpendicular to c": 0.131}, "In": {"c": 0.112, "perpendicular to c": 0.105}, "P": {"c": 0.108, "perpendicular to c": 0.1}, "S": {"c": 0.104, "perpendicular to c": 0.114}}}, "ground_state": {"method": "r²SCAN+rVV10", "program": "dft", "energy_above_hull_meV_per_atom": 12, "magnetic_order": "none"}, "notes_on_the_results": {"notes": ["For the interpolation, each force constant, apart from the dipoles' part, which is summed by Ewald's method, is shared among its pair's periodic images, with weights that fall as the seventh power of their distance, and the shares are then adjusted to meet Born and Huang's conditions of rotational invariance and zero stress. That leaves the modes at the superlattice's own wavevectors as they were calculated.", "The zone's boundary is listed only where a wave doubles the cell. The softest mode there has 52% of its kinetic energy on Cd, 30% on In and 11% on S, and moves the atoms mostly perpendicular to c. Cd moves furthest.", "The dispersion's lines are in the reciprocal axes of the conventional cell, and run from Γ up to the wave that doubles the primitive cell. A point with * is interpolated, which is least sure for the lowest branches, and can make a real mode imaginary, or an imaginary one real. At ζ = 0 the longitudinal modes have their shift for that direction."]}, "run_times": {"this_property": ["r²SCAN+rVV10 single point, 29 runs: from 8 s (4 atoms, 256 k-points) to 35 s (8 atoms, 128 k-points) on 4 vCPUs (AMD EPYC), summing to 10 min.", "r²SCAN+rVV10 single point, 29 runs (16 atoms, 64 k-points): 11 to 19 s each on 16 vCPUs (AMD EPYC), summing to 7.1 min.", "r²SCAN DFPT permittivity and Born charges with their ground state (4 atoms, 256 k-points, 864-point k-mesh for the density and further k-points of its own for the field's response): 66 s on 4 vCPUs (AMD EPYC).", "phonopy, phonon spectrum and thermal properties from given force constants (4 atoms): 2 s on 4 vCPUs (AMD EPYC).", "phonopy, phonon spectrum and thermal properties from given force constants (4 atoms): 4 s on 1 vCPU (Intel Xeon).", "phonopy, phonon density of states from given force constants (4 atoms): 1 s on 1 vCPU (Intel Xeon).", "phonopy, phonon dispersion from given force constants (4 atoms): 1 s on 1 vCPU (Intel Xeon).", "Together these used 2.6 vCPU-hours."]}}